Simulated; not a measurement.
{"formula": "BaSrCdBiSb", "space_group": "Cmc2_1", "property": "Bader charges", "method": {"name": "r²SCAN+rVV10, with Bader's analysis of the density", "program": "our DFT code", "known_error": "In our tests on over 100 crystals, our DFT code's and VASP's mean charges of an element differed by 0.01 e in the median, and by about 0.3 e at most, in perchlorates, where our DFT code's match a calculation with all the electrons."}, "notes": ["A Bader charge is not an oxidation state: in a salt it's usually smaller, and in an alloy it also counts how the atoms share the space.", "Our own script averages the atoms' charges, and gives any maximum of the density on a bond between two like atoms of a non-metal or metalloid to those atoms.", "The values leave out spin–orbit coupling.", "The remaining notes are on the crystal's structure and ground state.", "The ground state's two gaps alone don't show whether spin–orbit coupling has inverted the bands.", "Without spin–orbit coupling, the gap in r²SCAN+rVV10 of a compound of Pb, Bi or Po can be far wider than the real one, as it is in PbTe and Bi₂Te₃.", "With spin–orbit coupling a gap in r²SCAN+rVV10 is usually too narrow, unless the bands are inverted, so it needn't be nearer the real one than the gap without."], "values": {"mean_charges_e": {"Ba": 1.26, "Sr": 1.42, "Cd": 0.1, "Bi": -1.36, "Sb": -1.42}, "mean_basin_volumes_Å3": {"Ba": 29.7, "Sr": 23.6, "Cd": 26.6, "Bi": 50.0, "Sb": 53.7}}, "structure": {"cell": {"a": 4.858, "b": 17.689, "c": 8.546}, "sites": [["Ba", "4a", 0, 0.0352, 0], ["Sr", "4a", 0, 0.2097, 0.3501], ["Cd", "4a", 0, 0.4073, 0.1551], ["Bi", "4a", 0, 0.4291, 0.7943], ["Sb", "4a", 0, 0.1752, 0.728]], "relaxed_in": "r²SCAN+rVV10", "starting_structure": "a calculated one from the Open Quantum Materials Database"}, "ground_state": {"method": "r²SCAN+rVV10", "program": "our DFT code", "energy_above_hull_meV_per_atom": 50, "magnetic_order": "none"}, "run_times": {"this_property": ["Our DFT code, r²SCAN+rVV10 single point with Bader charges (10 atoms, 144 k-points): 77 s on 4 vCPUs (Intel Xeon)."]}}